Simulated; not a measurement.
{"material": "amorphous SiO₂/largely crystalline HfO₂ with an oxide layer of P, at 10.9×10¹⁴ cations/cm²", "family": "thinner and thicker dipole layers between amorphous silica and largely crystalline hafnia", "design": {"dopant": "P", "codopant": null, "share": 50, "cations": 12}, "added_cations_1e14_per_cm2": {"P": 10.88}, "method": "Learned potentials made this structure. NEP89 quenched the two films, and PET-MAD relaxed them, and then, with every mass set to 25 u, melted the middle of the stack at 5000 K, held it at 3200 K for 4.5 ps, cooled it to 1400 K in 9 ps and then to 100 K, and relaxed it. r²SCAN at 500 eV (PAW, Γ point, dipole correction) then relaxed it for up to 12 steps, towards 0.12 eV/Å. Atoms tagged 0 stayed where the potentials put them, and those tagged 2 moved as one body. The undoped stacks' and crystalline oxides' values were calculated beforehand in the DFT code, with the same PAW files. A threshold shift is the vacuum step of a blank, which is the same stack with a layer of HfO₂, less this stack's. In trials with P alone, at eight cations a cell, no chain of bonds joined the silica to the hafnia in 3 of 16 cells. The shift of such a cell is that of two separate faces with the oxide between them, and not of a bonded gate stack. The blank's layer has as many cations as this one. What HSE06 adds to the blank is taken from a blank with eight. No cell was tested for whether bonds still join the silica to the hafnia.", "check_against_measurements": "At this dose the method failed its check. With La, Al and Y, mean shifts from the blank were 0.37 V off, where predicting no shift gives 0.29, though the three came out in the measured order. From the stack with no layer, which wasn't the check's zero, they were 0.20 V off. The measured values were interpolated or scaled from other doses, and the other elements and quantities are unchecked at this one. No measured shift was compared for P.", "limits": "There is no silicon channel, gate metal or fixed charge, and the layer was put at the interface by hand. The potentials have no explicit long-range electrostatics. PET-MAD's energies favour large dipoles more than r²SCAN's do, so it probably exaggerates differences between layers. The slab's free faces can set its gap. The melt's height is fixed by an assumed volume for each oxide, which the added thickness mostly repeats.", "note": "This is one small glass. Its step scatters from glass to glass by 0.6 to 1.2 V, depending on the layer, so only the mean of many is a prediction. A state's shares are as the DFT code divides it among the atoms, and another division would give other shares.", "zero_of_the_shifts": "The blank only adds HfO₂ to HfO₂, which should shift nothing, yet its vacuum step lies 0.41 ± 0.05 V from that of the stack with no layer, for an unknown cause. So the zero of these shifts is unsure by about that much, and those from the blank were mostly more negative than the measured ones.", "threshold_shift_of_all_cells_V": {"mean": -1.039, "standard_error": 0.156, "cells": 119, "mean_from_the_stack_with_no_layer": -0.634}, "r2SCAN": {"vacuum_step_hafnia_less_silica_eV": 1.119, "slab_gap_eV": 3.137, "highest_filled_state_shares": {"O": 0.96, "Si": 0.0, "Hf": 0.04, "P": 0.0}, "lowest_empty_state_shares": {"O": 0.74, "Si": 0.25, "Hf": 0.0, "P": 0.01}, "threshold_shift_V": -3.095, "largest_force_left_eV_per_angstrom": 0.094, "dopants": {"P": {"effective_coordination_number": 3.87, "oxygen_bond_angstrom": 1.535, "share_of_its_oxygens_on_Si": 0.12, "share_of_its_oxygens_on_Hf": 0.69}}, "Si_O_Si_bridges": 45, "oxygens_on_one_Si": 6, "O_O_bonds": 0}, "structure_from_the_learned_potentials": {"cell_angstrom": [10.5, 10.5, 33.0], "elements": "O O Si O Si O O O O O Si Si O O O O O O O Si O O Si O O O O O Si O O O O Si O Si O Si O O Si O O O Si O O O Si O Si Si Si Si Si O O O O O O O O O Si Si Si Si O Si O Si Hf O O O Hf Hf O O O O O O Hf Hf O O O O O O O O O O O O O O O Hf Hf O O Hf Hf O O Hf Hf O O O Hf O O Hf Hf Hf O Hf O O O O O Hf O O Hf Hf O Hf O O O O Hf Hf O O Hf Hf P O O O P O O P O O P O O O O O P O O O P O O O O O O O P O O P P P O O O P P O O O", "tags": "000100110111100000111011001101010000010101100100101111111100111110000000112212212121222121111221222222112111122221221122112121122211211112121112111111111111111111111111111111111111111111", "positions_angstrom": [[3.497, 2.172, 6.595], [4.709, 10.22, 8.922], [0.591, 2.062, 8.957], [7.504, 2.567, 9.715], [2.102, 1.363, 6.605], [1.678, 7.81, 5.497], [0.59, 2.161, 10.573], [3.196, 3.88, 11.763], [9.574, 1.588, 8.613], [8.695, 0.286, 10.703], [6.979, 4.033, 10.046], [9.474, 5.201, 11.679], [5.684, 3.885, 11.0], [1.025, 2.388, 5.94], [9.637, 4.157, 6.688], [4.038, 8.484, 6.149], [7.383, 0.137, 8.564], [5.687, 0.768, 6.755], [4.602, 8.573, 11.038], [4.514, 4.76, 11.621], [10.314, 5.955, 10.511], [10.448, 8.305, 9.23], [4.661, 1.04, 9.935], [8.094, 4.741, 10.958], [1.365, 6.654, 7.878], [8.922, 6.267, 8.309], [8.304, 7.659, 10.542], [2.316, 7.827, 10.154], [2.509, 8.99, 6.255], [8.552, 9.141, 12.74], [2.26, 10.498, 5.73], [3.273, 1.355, 10.736], [4.19, 7.248, 8.526], [8.236, 1.189, 9.432], [9.948, 6.637, 5.962], [6.011, 10.142, 7.896], [7.526, 5.428, 6.268], [3.881, 7.461, 10.089], [5.747, 3.474, 6.67], [5.317, 10.018, 13.172], [4.978, 2.168, 7.21], [1.219, 3.754, 17.289], [5.126, 5.311, 13.08], [4.911, 2.234, 8.853], [9.001, 5.64, 6.817], [6.618, 7.306, 12.511], [5.216, 6.1, 6.63], [1.629, 1.094, 8.154], [0.255, 2.41, 12.146], [0.963, 3.523, 8.317], [4.278, 8.988, 12.563], [9.492, 7.041, 9.594], [5.682, 1.076, 12.79], [3.098, 2.282, 12.087], [8.203, 7.657, 12.158], [4.196, 6.057, 10.778], [0.769, 6.062, 16.119], [1.687, 2.12, 12.852], [6.573, 4.87, 8.723], [2.074, 9.091, 7.808], [6.886, 1.601, 13.69], [5.797, 0.972, 11.123], [9.718, 1.314, 12.771], [4.334, 1.953, 13.044], [9.407, 10.38, 12.066], [6.244, 4.941, 7.116], [4.938, 7.596, 7.158], [1.471, 7.997, 8.803], [6.199, 8.6, 7.43], [1.042, 6.544, 6.279], [1.518, 5.007, 5.995], [0.704, 3.779, 6.715], [6.427, 9.355, 23.372], [2.586, 10.107, 19.127], [6.348, 6.482, 25.688], [9.848, 3.96, 25.498], [6.338, 6.169, 23.181], [8.097, 5.367, 25.98], [8.093, 9.246, 27.433], [4.658, 8.051, 19.225], [6.347, 3.958, 25.496], [8.132, 5.155, 23.857], [2.847, 6.482, 25.689], [8.906, 3.037, 15.856], [4.596, 5.368, 25.98], [1.096, 0.12, 25.965], [8.1, 6.807, 27.5], [6.62, 5.687, 21.361], [9.846, 1.239, 25.68], [2.302, 8.036, 15.692], [5.324, 7.835, 22.914], [8.166, 10.38, 23.871], [4.6, 5.135, 23.818], [4.594, 9.247, 27.437], [4.597, 6.807, 27.503], [9.468, 4.473, 21.393], [6.344, 9.21, 25.484], [4.595, 3.993, 27.449], [9.847, 6.485, 25.678], [4.595, 1.552, 27.494], [9.847, 9.213, 25.482], [6.348, 7.957, 27.07], [2.96, 3.931, 23.352], [6.205, 0.308, 21.873], [2.847, 9.208, 25.483], [4.359, 6.506, 18.121], [9.514, 8.949, 23.429], [6.702, 3.526, 19.994], [4.516, 4.972, 19.197], [1.096, 5.368, 25.978], [9.847, 7.955, 27.065], [1.098, 3.994, 27.45], [1.096, 1.551, 27.496], [8.968, 4.666, 18.411], [2.847, 7.956, 27.07], [2.846, 1.234, 25.678], [8.903, 7.056, 20.205], [9.822, 4.202, 23.288], [9.847, 2.701, 27.078], [6.346, 2.7, 27.076], [7.83, 7.83, 23.46], [0.708, 10.298, 19.364], [8.095, 3.993, 27.452], [0.737, 0.817, 21.17], [2.845, 3.958, 25.494], [9.197, 9.304, 21.395], [10.39, 7.411, 22.272], [4.595, 0.118, 25.964], [1.092, 6.806, 27.5], [6.346, 1.235, 25.682], [7.114, 2.212, 15.679], [4.198, 3.469, 20.327], [8.096, 1.551, 27.498], [4.528, 9.99, 19.418], [4.684, 0.243, 23.725], [3.018, 4.423, 21.493], [1.169, 4.872, 23.758], [1.095, 9.246, 27.436], [9.83, 4.534, 16.734], [8.096, 0.121, 25.964], [4.449, 10.461, 17.401], [3.431, 5.932, 16.182], [8.169, 5.169, 20.2], [2.846, 2.7, 27.074], [1.324, 8.916, 12.942], [5.27, 1.676, 19.446], [2.001, 2.094, 23.004], [2.291, 6.969, 18.0], [7.854, 0.059, 18.257], [4.911, 1.575, 15.589], [10.212, 3.931, 12.354], [6.86, 5.562, 15.945], [2.762, 1.877, 16.854], [4.398, 7.633, 13.511], [9.883, 7.982, 20.918], [0.643, 0.023, 23.558], [0.679, 1.604, 18.342], [6.191, 6.051, 17.208], [6.25, 6.68, 14.874], [1.255, 7.468, 12.929], [2.109, 6.62, 16.526], [8.348, 5.81, 15.91], [7.832, 1.457, 19.138], [3.841, 0.204, 21.293], [6.582, 2.382, 19.0], [0.917, 9.587, 14.364], [6.459, 2.835, 17.568], [9.021, 6.379, 12.738], [2.752, 9.53, 12.69], [0.532, 8.36, 19.99], [10.043, 2.218, 22.93], [0.421, 9.698, 11.936], [0.744, 1.285, 22.634], [7.646, 0.527, 16.792], [6.677, 9.792, 18.797], [5.612, 6.694, 13.501], [1.714, 9.474, 15.742], [3.869, 0.868, 16.373], [2.965, 10.408, 15.417], [4.648, 2.391, 22.26], [9.225, 10.02, 18.536], [1.795, 2.536, 17.97], [4.808, 0.845, 22.287], [6.44, 4.229, 15.381], [0.917, 9.808, 16.914], [2.709, 2.815, 19.148]]}, "structure_after_r2SCAN": {"cell_angstrom": [10.5, 10.5, 33.0], "elements": "O O Si O Si O O O O O Si Si O O O O O O O Si O O Si O O O O O Si O O O O Si O Si O Si O O Si O O O Si O O O Si O Si Si Si Si Si O O O O O O O O O Si Si Si Si O Si O Si Hf O O O Hf Hf O O O O O O Hf Hf O O O O O O O O O O O O O O O Hf Hf O O Hf Hf O O Hf Hf O O O Hf O O Hf Hf Hf O Hf O O O O O Hf O O Hf Hf O Hf O O O O Hf Hf O O Hf Hf P O O O P O O P O O P O O O O O P O O O P O O O O O O O P O O P P P O O O P P O O O", "tags": "000100110111100000111011001101010000010101100100101111111100111110000000112212212121222121111221222222112111122221221122112121122211211112121112111111111111111111111111111111111111111111", "positions_angstrom": [[3.497, 2.172, 6.595], [4.709, 10.22, 8.922], [0.591, 2.062, 8.957], [7.502, 2.567, 9.691], [2.102, 1.363, 6.605], [1.678, 7.81, 5.497], [0.594, 2.152, 10.567], [3.176, 3.835, 11.763], [9.574, 1.588, 8.613], [8.687, 0.284, 10.698], [6.971, 4.024, 10.049], [9.472, 5.178, 11.683], [5.662, 3.851, 10.966], [1.025, 2.388, 5.94], [9.637, 4.157, 6.688], [4.038, 8.484, 6.149], [7.383, 0.137, 8.564], [5.687, 0.768, 6.755], [4.611, 8.483, 11.058], [4.489, 4.715, 11.605], [10.297, 5.926, 10.496], [10.448, 8.305, 9.23], [4.66, 1.035, 9.941], [8.082, 4.726, 10.965], [1.365, 6.654, 7.878], [8.922, 6.267, 8.309], [8.295, 7.636, 10.55], [2.316, 7.814, 10.141], [2.509, 8.99, 6.255], [8.544, 9.119, 12.729], [2.26, 10.498, 5.73], [3.269, 1.334, 10.734], [4.19, 7.248, 8.526], [8.236, 1.189, 9.432], [9.948, 6.637, 5.962], [6.011, 10.142, 7.896], [7.526, 5.428, 6.268], [3.869, 7.412, 10.091], [5.747, 3.474, 6.67], [5.272, 9.957, 13.152], [4.978, 2.168, 7.21], [1.163, 3.415, 17.368], [5.129, 5.258, 13.038], [4.911, 2.234, 8.853], [9.001, 5.64, 6.817], [6.619, 7.262, 12.543], [5.216, 6.1, 6.63], [1.629, 1.094, 8.154], [0.257, 2.38, 12.148], [0.963, 3.523, 8.317], [4.257, 8.893, 12.583], [9.49, 7.036, 9.604], [5.663, 1.004, 12.791], [3.096, 2.244, 12.101], [8.195, 7.628, 12.174], [4.146, 5.985, 10.732], [0.707, 5.71, 16.034], [1.682, 2.073, 12.851], [6.573, 4.87, 8.723], [2.074, 9.091, 7.808], [6.897, 1.461, 13.669], [5.794, 0.94, 11.117], [9.721, 1.283, 12.764], [4.341, 1.916, 13.041], [9.4, 10.355, 12.059], [6.244, 4.941, 7.116], [4.938, 7.596, 7.158], [1.471, 7.997, 8.803], [6.199, 8.6, 7.43], [1.042, 6.544, 6.279], [1.518, 5.007, 5.995], [0.704, 3.779, 6.715], [6.364, 8.811, 23.417], [2.495, 9.724, 19.073], [6.287, 5.892, 25.741], [9.787, 3.369, 25.551], [6.276, 5.624, 23.281], [8.037, 4.777, 26.033], [8.033, 8.656, 27.486], [4.578, 7.671, 19.19], [6.287, 3.368, 25.549], [8.072, 4.596, 23.91], [2.787, 5.891, 25.742], [8.86, 2.761, 15.866], [4.536, 4.778, 26.033], [1.035, -0.471, 26.018], [8.04, 6.217, 27.553], [6.561, 5.162, 21.444], [9.786, 0.648, 25.733], [2.155, 7.752, 15.574], [5.264, 7.287, 22.985], [8.114, 9.817, 23.905], [4.546, 4.568, 23.877], [4.534, 8.657, 27.49], [4.537, 6.216, 27.556], [9.392, 3.956, 21.461], [6.284, 8.62, 25.537], [4.535, 3.403, 27.502], [9.787, 5.894, 25.731], [4.535, 0.961, 27.547], [9.787, 8.623, 25.535], [6.288, 7.366, 27.123], [2.894, 3.396, 23.423], [6.125, -0.255, 21.857], [2.787, 8.618, 25.536], [4.23, 6.141, 18.099], [9.456, 8.392, 23.489], [6.56, 3.137, 19.975], [4.345, 4.608, 19.171], [1.036, 4.777, 26.032], [9.787, 7.365, 27.118], [1.037, 3.403, 27.504], [1.036, 0.96, 27.549], [8.879, 4.245, 18.45], [2.787, 7.366, 27.124], [2.786, 0.644, 25.731], [8.857, 6.582, 20.218], [9.744, 3.629, 23.367], [9.787, 2.11, 27.131], [6.286, 2.11, 27.129], [7.78, 7.275, 23.512], [0.621, 9.906, 19.392], [8.035, 3.403, 27.505], [0.679, 0.313, 21.207], [2.785, 3.367, 25.548], [9.086, 8.818, 21.431], [10.38, 6.96, 22.24], [4.535, -0.472, 26.017], [1.032, 6.216, 27.553], [6.286, 0.644, 25.735], [7.079, 1.949, 15.702], [4.167, 3.107, 20.377], [8.036, 0.961, 27.551], [4.429, 9.603, 19.396], [4.625, -0.278, 23.73], [3.005, 3.988, 21.579], [1.091, 4.304, 23.802], [1.035, 8.656, 27.489], [9.784, 4.212, 16.808], [8.036, -0.469, 26.018], [4.352, 10.072, 17.346], [3.353, 5.671, 16.062], [8.121, 4.713, 20.293], [2.786, 2.11, 27.127], [1.277, 8.808, 12.858], [5.159, 1.279, 19.386], [1.946, 1.56, 23.032], [2.181, 6.681, 17.897], [7.778, -0.276, 18.201], [4.835, 1.244, 15.567], [10.208, 3.9, 12.338], [6.821, 5.292, 15.963], [2.726, 1.561, 16.909], [4.424, 7.566, 13.567], [9.815, 7.544, 20.922], [0.602, -0.526, 23.586], [0.619, 1.235, 18.374], [6.068, 5.748, 17.182], [6.298, 6.485, 14.876], [1.196, 7.365, 12.731], [2.025, 6.326, 16.425], [8.306, 5.532, 15.998], [7.72, 1.107, 19.095], [3.762, -0.292, 21.292], [6.457, 2.009, 18.966], [0.833, 9.388, 14.284], [6.347, 2.517, 17.546], [9.021, 6.352, 12.74], [2.72, 9.407, 12.659], [0.42, 7.958, 19.95], [9.978, 1.656, 22.976], [0.403, 9.663, 11.876], [0.689, 0.744, 22.689], [7.609, 0.238, 16.738], [6.593, 9.436, 18.676], [5.631, 6.611, 13.534], [1.611, 9.203, 15.68], [3.796, 0.546, 16.372], [2.862, 10.14, 15.377], [4.606, 1.864, 22.251], [9.144, 9.69, 18.498], [1.733, 2.182, 18.043], [4.749, 0.316, 22.294], [6.407, 3.988, 15.331], [0.784, 9.513, 16.832], [2.63, 2.436, 19.233]]}, "run_times": ["melt and quench of 2 cells with the learned potential PET-MAD, 64 runs (186 atoms): 3,452 to 8,199 s each on 4 vCPUs (AMD EPYC, Intel Xeon).", "r²SCAN relaxation, 126 runs (186 atoms): 158 to 898 s each on 16 vCPUs (AMD EPYC, Intel Xeon).", "HSE06 single point, 4 runs (186 atoms): 742 to 1,096 s each on 16 vCPUs (AMD EPYC)."]}